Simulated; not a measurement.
{"formula": "BiCdSe2Cl", "space_group": "C2/m", "property": "refractive index and optical absorption", "method": {"name": "r²SCAN+rVV10 by independent particles, moved to HSE06's gap, without excitons, local fields, phonons or spin–orbit coupling", "program": "dft", "known_error": "In our tests on 54 crystals with direct gaps over 1.2 eV, it missed the refractive index measured below the gap by 3% on average, while Abbe numbers were about a quarter too high, and absorption near the edge was often only half the measured."}, "notes": ["If p, d or f levels of Bi form a band edge, spin–orbit coupling mixes them, which can brighten a weak or forbidden transition, though not one that parity forbids, and can shrink the spread between polarisations.", "The onsets share the error of HSE06's gap. In our tests on 56 compounds of Tl, Pb or Bi, HSE06 without spin–orbit coupling missed the measured gap by 0.5 eV on average, and was usually too wide.", "Coordinates of k are in the reciprocal axes of the conventional cell.", "The remaining notes are on the crystal's structure and ground state.", "Without spin–orbit coupling, the gap in r²SCAN+rVV10 of a compound of Pb, Bi or Po can be far wider than the real one, as it is in PbTe and Bi₂Te₃.", "With spin–orbit coupling a gap in r²SCAN+rVV10 is usually too narrow, so it needn't be nearer the real one than the gap without."], "caution": "Some of these results are doubtful; see the notes after them.", "structure": {"cell": {"a": 13.214, "b": 4.077, "c": 9.764, "beta": 92.37}, "sites": [["Bi", "4i", 0.2712, 0, 0.2953], ["Cd", "2a", 0, 0, 0], ["Cd", "2c", 0, 0, 0.5], ["Se", "4i", 0.087, 0, 0.7553], ["Se", "4i", 0.3587, 0, 0.555], ["Cl", "4i", 0.3723, 0, 0.9221]], "relaxed_in": "r²SCAN+rVV10", "starting_structure": "a calculated one from the Alexandria database"}, "values": {"refractive_index_at_long_wavelengths": 2.95, "electronic_permittivity": 8.71, "refractive_index_at_589_nm": 3.38, "refractive_index_at_589_nm_by_polarisation": {"at 34° from c": 2.98, "at 32° from a": 3.5, "along b": 3.63}, "birefringence_at_long_wavelengths": 0.418, "birefringence_at_589_nm": 0.655, "abbe_number": null, "onset_of_direct_absorption_at_1_per_μm_eV": 2.51, "onset_above_band_gap_eV": 0.52, "onset_of_direct_absorption_at_10_per_μm_eV": 2.79, "direct_absorption_at_589_nm_per_μm": 0.044, "efficiency_of_an_ideal_solar_cell_0.5_μm_thick_by_direct_absorption_percent": 10.8}, "ground_state": {"method": "r²SCAN+rVV10", "program": "dft", "energy_above_hull_meV_per_atom": 15, "magnetic_order": "none"}, "notes_on_the_results": {"notes": ["Every transition is moved up by 0.38 eV, which makes the least direct gap 2.00 eV, as in HSE06. That is also its band gap, to within 0.02 eV.", "The transition across r²SCAN+rVV10's least direct gap, at the zone-boundary point k = (1, 0, 0), is forbidden or nearly so: its Kane energy 2|p|²/m is under 0.01 eV. The first transition at that point whose mean Kane energy is 1 eV or more lies 0.71 eV higher.", "Direct absorption that is under 1 per μm, but can still matter in a thick piece, begins at the least direct gap of 2.00 eV.", "Some polarisation reaches 1 per μm at 2.45 eV, and at 2.66 eV all of them do, a spread of 0.21 eV. The first polarisation lies at 42° from a and the last at 28° from c, 79° apart.", "Up to 9 eV, the mean ε₂, smoothed by 0.1 eV, has a peak of 19 at 4.2 eV.", "Light of 589 nm lies above the direct gap, so the index there is the real part of a complex one, which we haven't tested and which can change fast with the wavelength. The mean index rises by 0.5551 from 656 to 486 nm, for an Abbe number of 4.3, which doesn't count, since the crystal absorbs at or near those wavelengths.", "Sunlight (AM1.5G) offers 14.8 mA/cm² above the band gap of 1.99 eV, of which a film 500 nm thick on a mirror, with no reflection at its front, absorbs 7.0. With only the radiative loss of a perfect absorber with that gap, a film's efficiency would be 10.8%.", "Spin–orbit coupling, which is left out, narrows the least direct gap by 0.37 eV, and may move the onsets by as much. The absorption at 589 nm could then be much stronger. A solar cell's efficiency could be far from this one.", "The remaining notes are on the crystal's structure and ground state.", "The crystal lies 15 meV per atom above another structure of this formula, one from our own calculations in space group Pnma."]}, "run_times": {"this_property": ["HSE06 single point with band energies (10 atoms, 48 k-points, bands at 5 k-points): 20 s on 16 vCPUs (AMD EPYC).", "r²SCAN+rVV10 single point with independent-particle optics (10 atoms, 81 k-points, 122 bands, k·p interpolation between the k-points): 68 s on 4 vCPUs (Intel Xeon).", "r²SCAN+rVV10 single point with independent-particle optics (10 atoms, 81 k-points, 1 k-point for the optics, 19 empty bands): 29 s on 4 vCPUs (Intel Xeon).", "Together these used 12 vCPU-minutes."]}}